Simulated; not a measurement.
{"formula": "RbLiMnBr4", "space_group": "P2_1/m", "property": "refractive index and optical absorption", "method": {"name": "r²SCAN+U+rVV10 by independent particles, moved to HSE06's gap, without excitons, local fields, phonons or spin–orbit coupling", "program": "dft", "known_error": "We have no test on magnets, and in our tests on 54 other crystals with direct gaps over 1.2 eV, it missed the refractive index measured below the gap by 3% on average."}, "notes": ["In a magnet one shift for all transitions is crude, and those within an ion's own shell, which colour many such crystals, are missing.", "The onsets share the error of HSE06's gap. We have no test on such salts of divalent manganese, and in our tests on ten ionic halides without moments, to which it gave 4 to 6 eV, HSE06 was 1.1 to 2.6 eV narrower than the measured band gap.", "The remaining notes are on the crystal's structure and ground state.", "In our tests on five chlorides and bromides, the gap in r²SCAN with a U was up to 1.5 eV too narrow.", "r²SCAN+U+rVV10 can choose the wrong magnetic order, or give one to a crystal that really has none."], "values": {"refractive_index_at_long_wavelengths": 1.75, "electronic_permittivity": 3.06, "refractive_index_at_589_nm": 1.78, "refractive_index_at_589_nm_by_polarisation": {"along b": 1.77, "at 17° from c": 1.77, "at 31° from a": 1.81}, "birefringence_at_long_wavelengths": 0.039, "birefringence_at_589_nm": 0.042, "abbe_number": 33, "onset_of_direct_absorption_at_1_per_μm_eV": 4.83, "onset_above_band_gap_eV": 0.12, "onset_of_direct_absorption_at_10_per_μm_eV": 5.46, "direct_absorption_at_589_nm_per_μm": 0, "efficiency_of_an_ideal_solar_cell_0.5_μm_thick_by_direct_absorption_percent": 0.0}, "structure": {"cell": {"a": 6.514, "b": 7.482, "c": 8.977, "beta": 103.58}, "sites": [["Rb", "2e", 0.2222, 0.25, 0.0717], ["Li", "2e", 0.3129, 0.25, 0.6639], ["Mn", "2e", 0.8102, 0.25, 0.6523], ["Br", "2e", 0.4837, 0.25, 0.4423], ["Br", "2e", 0.6433, 0.25, 0.8864], ["Br", "4f", 0.0763, 0.0004, 0.7199]], "relaxed_in": "r²SCAN+U+rVV10 (U = 1.7 eV on Mn)", "starting_structure": "a calculated one from the Alexandria database"}, "ground_state": {"method": "r²SCAN+U+rVV10", "program": "dft", "energy_above_hull_meV_per_atom": 65, "magnetic_order": "antiferromagnetic"}, "notes_on_the_results": {"notes": ["Every transition is moved up by 0.65 eV, which makes the least direct gap 4.72 eV, as in HSE06. That is also its band gap.", "The transition across r²SCAN+U+rVV10's least direct gap, at Γ, is allowed: its Kane energy 2|p|²/m is 1.31 eV, as a mean over polarisations.", "Some polarisation reaches 1 per μm at 4.74 eV, and at 5.29 eV all of them do, a spread of 0.56 eV. The first polarisation lies along b and the last at 3° from a, 90° apart.", "Up to 12 eV, the mean ε₂, smoothed by 0.1 eV, has peaks of 2.3 at 6.4 eV, 4.6 at 8.3 eV and 4.4 at 9.7 eV."]}, "run_times": {"this_property": ["HSE06 single point with band energies (14 atoms, 18 k-points, bands at 7 k-points, spin-polarised): 58 s on 16 vCPUs (Intel Xeon).", "r²SCAN+U+rVV10 single point with independent-particle optics (14 atoms, 90 k-points, 140 bands, k·p interpolation between the k-points, spin-polarised): 2.0 min on 16 vCPUs (Intel Xeon).", "r²SCAN+U+rVV10 single point with independent-particle optics (14 atoms, 90 k-points, 1 k-point for the optics, 46 empty bands, spin-polarised): 1.8 min on 16 vCPUs (Intel Xeon).", "Together these used 76 vCPU-minutes."]}}